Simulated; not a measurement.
{"formula": "PaV3O6", "space_group": "R3", "property": "effective masses", "method": {"name": "r²SCAN+U without spin–orbit coupling or phonons, as the bare bands' conductivity masses, averaged over each edge's carriers at 300 K", "program": "The DFT code and BoltzTraP2 26.3.1"}, "notes": ["A carrier's mass is the harmonic mean over directions.", "The distance to the next band is the least at one k-point, among the states within 0.1 eV of the edge.", "A density-of-states mass is that of one band with both spins which would hold as many carriers.", "The moments are held in their order, which a real crystal may have lost at 300 K. Another order, even of nearly the same energy, can halve or double a heavy mass.", "These masses can depend strongly on the U, and with the same U two codes differed by a quarter in one of our tests. Real carriers in such a crystal may hop as small polarons, which are left out.", "In reality an actinide's 5f bands are much changed by spin–orbit coupling and by correlation, which are left out, so the figures for any edge that is made of them are only a rough guide.", "Coordinates of k are in the reciprocal axes of the conventional cell.", "The remaining notes are on the crystal's structure and ground state.", "Few compounds of Pa have been made, so a missing competing phase is likelier than usual.", "In our tests on oxides, the gap in r²SCAN with a U missed measured ones by 0.5 eV on average, and was about as often too wide as too narrow.", "r²SCAN+U can choose the wrong magnetic order, or give one to a crystal that really has none."], "caution": "Some of these results are doubtful; see the notes after them.", "structure": {"cell": {"a": 5.328, "c": 14.307}, "sites": [["Pa", "3a", 0, 0, 0], ["V", "3a", 0, 0, 0.2], ["V", "3a", 0, 0, 0.5068], ["V", "3a", 0, 0, 0.7008], ["O", "9b", 0.0502, 0.3654, 0.269], ["O", "9b", 0.0163, 0.6659, 0.772]], "relaxed_in": "r²SCAN+U (U = 1 eV on V)", "starting_structure": "a calculated one from the Alexandria database"}, "values": {"electron_mass_mₑ": 3.2, "electron_masses_by_direction_mₑ": {"in the ab plane": 10, "along c": 1.3}, "electron_density_of_states_mass_mₑ": 3.1, "effective_density_of_conduction_states_at_300_K_per_cm3": 1.4e+20, "conduction_bottom_at": "zone-boundary point k = (0, 0, 1.5)", "distance_to_the_next_conduction_band_of_its_spin_eV": 0.57, "distance_to_the_conduction_bottom_of_the_other_spin_eV": 0.61, "hole_mass_mₑ": 7.1, "hole_masses_by_direction_mₑ": {"in the ab plane": 12, "along c": 4.0}, "hole_density_of_states_mass_mₑ": 6.6, "effective_density_of_valence_states_at_300_K_per_cm3": 4.3e+20, "valence_top_at": "zone-boundary point k = (0, 0, 1.5)", "distance_to_the_next_valence_band_of_its_spin_eV": 0.0, "distance_to_the_valence_top_of_the_other_spin_eV": 0.05}, "ground_state": {"method": "r²SCAN+U", "program": "dft", "energy_above_hull_meV_per_atom": 39, "magnetic_order": "ferrimagnetic"}, "notes_on_the_results": {"notes": ["The gap of these bands, 0.63 eV, is well under HSE06's, 1.58, but HSE06 can overstate the gaps of such compounds, so either may be the nearer."], "on_the_method": {"known_error": "We have no test on magnets or on bands as narrow as its electrons' and holes', whose masses depend strongly on the functional and the U, and whose real carriers often hop as small polarons."}}, "run_times": {"this_property": ["r²SCAN+U single point with band energies, 5 runs (10 atoms, 7×7×7 k-mesh, spin-polarised): from 28 s (bands at 223 k-points) to 57 s (bands at 293 k-points) on 16 vCPUs (Intel Xeon), summing to 3.3 min.", "BoltzTraP2, band interpolation and Boltzmann transport (10 atoms, 7 bands, 562 irreducible k-points): 8 s on 4 vCPUs (AMD EPYC).", "Together these used 54 vCPU-minutes."]}}